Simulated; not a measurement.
{"material": "amorphous Bi₄₄Ge₅Te₅₁ oxide", "nominal_atomic_percent": {"Bi": 15.83, "Ge": 1.8, "O": 64.03, "Te": 18.35}, "how_its_cells_were_made": "The learned potential PET-MAD-S 1.6 cooled 6 melts of about 101 atoms (starting temperature 3500 to 4200 K) at 77 to 92 K/ps, with its pressure corrected to DFT's, to 45% of their starting temperature, and then to 300 K in a few ps. VASP, in r²SCAN+rVV10 without spin, then relaxed each glass's atoms and volume at 0 K. Springs kept the hot anions from pairing. So fast a quench leaves more disorder than a real glass has, and the composition may really crystallise or unmix.", "cells": 6, "density": {"method": "The volume that VASP's r²SCAN+rVV10 gave after the learned potential's quench.", "known_error": "It was 4% from the measured density (root mean square) in 45 oxide glasses and dense films.", "g_per_cm3": 6.85}, "thermal_conductivity": {"method": "Calculated by the harmonic theory of Allen and Feldman, in r²SCAN+rVV10 without spin, by our plane-wave PAW DFT code. That relaxed each cell's atoms again at its volume, to 0.003 eV/Å, and found its force constants by perturbation theory, at 500 eV and Γ. They were interpolated to 4×4×4 wavevectors, with the long-ranged forces of the Born charges. A mode's diffusivity sums its couplings to the others by the heat flux, and we gave that sum's delta function a Gaussian's standard deviation of 0.8 to 0.82 meV, which is four spacings of the lower half of the modes. The modes have Bose–Einstein statistics, and the structure is frozen at every temperature. Anharmonicity, the long free paths of sound waves, any electrons' heat and a film's interfaces are left out.", "known_error": "It usually reads low, and it failed its check on films. For about 55 bulk oxide glasses at room temperature, it gave a median 0.8 of the measured value, and 0.65 to 1.1 for eight in ten. About a quarter of those were measured as diffusivities, which we multiplied by our own heat capacities. For 19 oxide and nitride films the median was 0.8 too, but that range was 0.5 to 1.6, and it predicted the changes between one laboratory's films no better than assuming none. In–Zn and In–Ga–Zn oxides read 0.45 to 0.75, and no oxide of Hf or Zr could be checked. Other temperatures are nearly unchecked, and the cold values can be much lower still, as Si₃N₄'s was at 100 K.", "numerical_tests": "In tests on three to fourteen oxide cells each, other k-points, a higher cutoff or HSE06 moved the value at 300 K by under 2%. Twice the atoms moved Al₂O₃'s by 2%, and SiO₂'s by −1 ± 8%. VASP's force constants, with our own sum, agreed within 3% in two cells.", "cautions": ["Some of these results are doubtful; see the notes after them."], "at_300_k_w_per_m_k": 0.464, "its_standard_error_over_the_cells": 0.008, "by_cell_at_300_k_w_per_m_k": {"1": 0.468, "2": 0.471, "3": 0.435, "4": 0.496, "5": 0.455, "6": 0.459}, "thermal_diffusivity_at_300_k_mm2_per_s": 0.229, "by_temperature_w_per_m_k": {"100 K": 0.278, "150 K": 0.351, "200 K": 0.402, "250 K": 0.438, "300 K": 0.464, "400 K": 0.497, "500 K": 0.515, "600 K": 0.526}, "notes_on_the_results": {"cautions": ["In cell 1, the Bragg reflections are near or over our limit for a glass, so there may be some crystalline order.", "In cells 3 and 6, some interpolated modes away from Γ are imaginary, and are left out."]}}, "minimum_thermal_conductivity": {"method": "Cahill and Pohl's formula, for comparison, with the speeds of sound from Voigt's averages of VASP's r²SCAN+rVV10 elastic constants. For those a learned potential proposed how the ions follow a strain.", "known_error": "For about 75 oxides and nitrides, the value at 300 K was a median 1.0 times the measured one, and 0.7 to 1.6 for eight in ten. Such cells' Young's moduli average about a fifth under the measured ones, so the speeds are probably a tenth low.", "longitudinal_and_transverse_speeds_km_per_s": [2.84, 1.55], "at_300_k_w_per_m_k": 0.49, "at_high_temperature_w_per_m_k": 0.51}, "thermodynamics": {"method": "Our harmonic sums over the same r²SCAN+rVV10 modes of our DFT code, at constant volume.", "known_error": "They weren't checked against measurements. They leave out anharmonicity, expansion, the glass transition and the configurational entropy.", "heat_capacity_j_per_g_k": {"100 K": 0.159, "150 K": 0.211, "200 K": 0.248, "250 K": 0.276, "300 K": 0.295, "400 K": 0.321, "500 K": 0.335, "600 K": 0.344}, "vibrational_entropy_at_300_k_j_per_k_and_mole_of_atoms": 26.8, "zero_point_energy_mev_per_atom": 56.6}, "vibrations": {"method": "Our sums over the same harmonic r²SCAN+rVV10 modes and Allen–Feldman diffusivities of our DFT code, with the cells pooled. A participation ratio is 1 where all atoms share a mode's energy equally.", "known_error": "They weren't checked against measurements. In four cells of various glasses, VASP's wavenumbers agreed within about 5 cm⁻¹ (root mean square). So small a cell describes the lowest band poorly, and overstates a localised mode's participation ratio.", "columns": ["per cent of the modes", "their mean diffusivity in mm²/s", "per cent of the conductivity at 300 K", "their mean participation ratio at Γ", "per cent of the infrared intensity at Γ, by the Born charges of every cell"], "by_wavenumber_per_cm": {"0 to 50": [7.2, 0.419, 16.3, 0.25, 0.8], "50 to 100": [13.6, 0.255, 18.5, 0.28, 2.8], "100 to 150": [12.1, 0.214, 13.5, 0.36, 4.8], "150 to 200": [9.9, 0.193, 9.8, 0.36, 5.1], "200 to 250": [7.5, 0.206, 7.6, 0.32, 6.9], "250 to 300": [7.1, 0.21, 7.0, 0.29, 9.2], "300 to 350": [6.8, 0.22, 6.6, 0.27, 9.2], "350 to 400": [5.8, 0.226, 5.4, 0.25, 8.4], "400 to 450": [5.1, 0.193, 3.8, 0.18, 6.5], "450 to 500": [3.5, 0.157, 2.0, 0.12, 4.4], "500 to 550": [2.5, 0.11, 0.9, 0.09, 5.2], "550 to 600": [3.0, 0.175, 1.6, 0.12, 10.4], "600 to 650": [4.0, 0.208, 2.2, 0.16, 10.1], "650 to 700": [4.1, 0.241, 2.4, 0.17, 7.7], "700 to 750": [4.5, 0.177, 1.7, 0.16, 5.4], "750 to 800": [2.9, 0.108, 0.6, 0.1, 2.5], "800 to 850": [0.4, 0.023, 0.0, 0.05, 0.3], "850 to 900": [0.1, 0.018, 0.0, 0.02, 0.1]}}, "dielectric_response": {"method": "Perturbation theory in r²SCAN+rVV10 by our DFT code, on a shifted 2×2×2 mesh, with the ions' part from the harmonic modes at Γ. One soft mode can dominate that part in a cell, so these are medians over every cell.", "known_error": "These weren't themselves checked against measurements. In 356 oxide cells both constants were a median 2% above those of a method in VASP, whose static constant erred by about 25% against measured oxides. That one was 1.6 to 1.8 times too high for five of nine films with much La or Zr, and only 0.4 to 0.6 of the four highest measured constants, those of Nb₂O₅, SrTa₂O₆, LaLuO₃ and a bismuth borate.", "electronic_dielectric_constant": 4.77, "static_dielectric_constant": 25.3, "mean_born_charges_e": {"Bi": 4.32, "Ge": 3.73, "O": -2.32, "Te": 3.97}}, "run_times": ["r²SCAN+rVV10 relaxation, perturbation theory with a field and Allen–Feldman sums in our DFT code, 6 runs (100 to 103 atoms): 753 to 909 s each on 16 vCPUs (AMD EPYC)."]}